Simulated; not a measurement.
{"material": "HfO2 with Al on 12.5% of the cation sites and Mo on 6.25% of the cation sites, stress-free", "wanted": "its permittivity, stiffness and piezoelectric constants", "series": ["Fluorite oxides with 4 Al on cation sites and 2 Mo on cation sites, in a cell of 32 formula units, stress-free: the host changes", "HfO2 with 2n Al on cation sites and n Mo on cation sites, in a cell of 32 formula units, stress-free: the number n changes", "HfO2 with 4 X on cation sites and 2 Mo on cation sites, in a cell of 32 formula units, stress-free: the element X changes"], "method": "Plane-wave PAW DFT in our DFT code, at 0 K, in a neutral periodic cell of 32 formula units, Hf26Al4Mo2O64, with a smooth cutoff centred at 570 eV (510 in HSE06). Structures were searched with the learned potential PET-MAD, and relaxed on the forces of r²SCAN+rVV10. The cations are in one fixed quasi-random arrangement. The search for the tetragonal phase leans against forms in which Hf and Zr lose their eighth bond, so such a form can lie lower. The cell's edges are relaxed and its angles held, but for the monoclinic one. Values in r²SCAN, PBEsol, LDA and HSE06 are each relaxed again in that functional, on its own lattice. Gaps are between the last filled and the first empty level on four k-points that include Γ, after a search for lower electronic states. Optical permittivities and Born charges are by perturbation theory, on k-points that our DFT code refines. The ions' harmonic response, the stiffness and the Berry phases are by finite differences on the k-point (¼, ¼, ¼), and in HSE06 on those four points.", "definitions": "Permittivities are relative and at fixed strain, stiffnesses are at fixed field, and piezoelectric constants are the proper ones. All are those of one domain, with no part from moving walls, hopping defects or a change of phase. Axes 1, 2 and 3 are x, y and z, which lie along or near each cell's a, b and c. In the polar phase a is the long axis, and c points along the polarisation as counted from the fluorite structure. The tetragonal phase has a cell like the fluorite's, and its fourfold axis is that of its largest shift, which is usually a. d33f is along c, with the plane across it clamped. A mean is a third of the trace. The effective polar frequency is that at which one vibration with all the Born charges' strength would give the ions' part of the permittivity. The shifts are means along axis 3, for a field or a strain along it, and linearity is tested only there. Coordinations are Hoppe's effective ones.", "known_errors": ["Mean errors of r²SCAN+rVV10 against measurements at room temperature, with marks that were set beforehand: monoclinic and polar fluorites' static permittivity, 17% on 4 values (mark 25%); bulk yttria-stabilised zirconia's static permittivity, 21% on 4 values (mark 20%) and 44% on 1 change with doping, which misses; doped tetragonal and cubic films' static permittivity, 41% on 6 values (mark 25%), which misses; yttria-stabilised zirconia's optical permittivity, 9% on 1 value (mark 10%).", "For HfO2 and its alloys alone, the sizes were off by these amounts: static permittivity −31 to +145% (8 values).", "For ZrO2 and its alloys alone, the sizes were off by these amounts: static permittivity −11 to +27% (6 values); optical permittivity +9% (1 value).", "Laboratories differ by up to about half on these permittivities. Stiffnesses, piezoelectric constants, strained films and uncompensated vacancies weren't checked against measurements.", "Against denser k-meshes, in one or two doped cells, the semilocal permittivities, stiffnesses and e33 moved by 0.2% at most, and the shears' e by under 2%, but the one k-point splits tetragonal HfO2's two equal principal values by up to 6%.", "In 16 polar cells VASP, along our DFT code's patterns of shifts, differed on average by 2.9% in the ions' part of ε33, 3.7% in e33 and 0.6% in C33.", "In 3 doped hafnias, the standard deviation between two or three quasi-random arrangements was 0 to 2% in the monoclinic phase's mean static permittivity, 1 to 5% in the polar one's, 18 to 39% in the tetragonal one's and 7 to 43% in e33.", "In 5 doped zirconias, the standard deviation between two or three quasi-random arrangements was 0 to 1% in the monoclinic phase's mean static permittivity, 1 to 10% in the polar one's, 2 to 7% in the tetragonal one's and 3 to 32% in e33."], "doubts": ["Some of these results are doubtful; see the notes after them."], "phases": {"polar orthorhombic (Pca2₁)": {"mean_static_permittivity": {"r²SCAN+rVV10": 24.2, "r²SCAN": 26.0, "PBEsol": 25.5, "LDA": 23.9}, "static_permittivity_11_22_33": {"r²SCAN+rVV10": [18.6, 27.0, 26.9], "r²SCAN": [19.1, 29.4, 29.6], "PBEsol": [20.0, 28.7, 27.8], "LDA": [19.3, 27.1, 25.3]}, "mean_optical_permittivity": {"r²SCAN+rVV10": 4.79, "r²SCAN": 4.73, "PBEsol": 5.23, "LDA": 5.34}, "e33_C_per_m2": {"r²SCAN+rVV10": -1.93, "r²SCAN": -2.15, "PBEsol": -1.87, "LDA": -2.07}, "e31_C_per_m2": {"r²SCAN+rVV10": -3.03, "r²SCAN": -4.02, "PBEsol": -2.91, "LDA": -2.74}, "e32_C_per_m2": {"r²SCAN+rVV10": -1.95, "r²SCAN": -1.89, "PBEsol": -1.95, "LDA": -2.03}, "e15_C_per_m2": {"r²SCAN+rVV10": -0.61, "r²SCAN": -0.8, "PBEsol": -0.62, "LDA": -0.52}, "e24_C_per_m2": {"r²SCAN+rVV10": 0.54, "r²SCAN": 0.36, "PBEsol": 0.58, "LDA": 0.6}, "d33_pm_per_V": {"r²SCAN+rVV10": -2.8, "r²SCAN": -4.1, "PBEsol": -2.9, "LDA": -3.4}, "d31_pm_per_V": {"r²SCAN+rVV10": -11.8, "r²SCAN": -24.4, "PBEsol": -11.8, "LDA": -8.1}, "d32_pm_per_V": {"r²SCAN+rVV10": -2.0, "r²SCAN": 1.1, "PBEsol": -2.4, "LDA": -2.7}, "d15_pm_per_V": {"r²SCAN+rVV10": -12.4, "r²SCAN": -25.8, "PBEsol": -13.8, "LDA": -8.0}, "d24_pm_per_V": {"r²SCAN+rVV10": 6.9, "r²SCAN": 3.5, "PBEsol": 8.1, "LDA": 8.3}, "d33f_pm_per_V": {"r²SCAN+rVV10": -5.36, "r²SCAN": -6.13, "PBEsol": -5.58, "LDA": -5.81}, "C11_C22_C33_GPa": {"r²SCAN+rVV10": [252, 352, 375], "r²SCAN": [176, 352, 362], "PBEsol": [246, 333, 355], "LDA": [301, 362, 370]}, "C23_C13_C12_GPa": {"r²SCAN+rVV10": [116, 65, 95], "r²SCAN": [116, 38, 84], "PBEsol": [109, 66, 91], "LDA": [114, 78, 104]}, "C44_C55_C66_GPa": {"r²SCAN+rVV10": [76, 50, 94], "r²SCAN": [73, 32, 83], "PBEsol": [69, 46, 90], "LDA": [76, 67, 112]}, "Hill_bulk_and_shear_moduli_GPa": {"r²SCAN+rVV10": [163, 85], "r²SCAN": [138, 72], "PBEsol": [156, 80], "LDA": [176, 96]}, "gap_eV": {"r²SCAN+rVV10": 2.05, "r²SCAN": 2.13, "PBEsol": 1.79, "LDA": 1.66}, "lattice_constants_A": {"r²SCAN+rVV10": [5.257, 4.97, 5.012], "r²SCAN": [5.295, 4.981, 5.028], "PBEsol": [5.249, 4.972, 5.011], "LDA": [5.171, 4.922, 4.96]}, "no_value": {"HSE06": "It relaxed to a structure nearer to the Pbcn phase. It ended 0.12 Å rms from the pure Pbcn phase, with 0 atoms over 0.7 Å from its sites, and 0% of the way to the monoclinic phase."}, "what_explains_them_in_r²SCAN+rVV10": {"volume_per_cation_site_A3": 32.74, "density_g_per_cm3": 9.452, "by_element": {"Al": {"coordination": 5.0, "bond_A": 1.92, "bader_charge_e": 2.59, "mean_born_charge_e": 3.44, "shift_against_O_pm_per_MV_per_cm": 0.48, "shift_against_O_pm_per_percent_of_strain": -0.99}, "Hf": {"coordination": 6.4, "bond_A": 2.114, "bader_charge_e": 2.73, "mean_born_charge_e": 5.21, "shift_against_O_pm_per_MV_per_cm": 0.97, "shift_against_O_pm_per_percent_of_strain": -1.24}, "Mo": {"coordination": 4.8, "bond_A": 1.864, "bader_charge_e": 2.85, "mean_born_charge_e": 6.22, "shift_against_O_pm_per_MV_per_cm": 0.96, "shift_against_O_pm_per_percent_of_strain": -1.53}, "O": {"coordination": 3.0, "bond_A": 2.062, "bader_charge_e": -1.36, "mean_born_charge_e": -2.52}}, "largest_shear_stress_that_the_held_shape_leaves_GPa": 0.6, "anions'_mean_polar_shift_A": 0.193, "effective_polar_frequency_per_cm": 291, "ions'_part_of_the_permittivity_33": {"linear": 22.1, "between fields of ±1 MV/cm": 22.1}, "with_the_ions_clamped": {"e33_C_per_m2": 0.49, "C33_GPa": 464}, "ions'_part_of_e33_C_per_m2": {"linear": -2.42, "between strains of ±0.5%": -2.42}}}, "tetragonal (P4₂/nmc)": {"mean_static_permittivity": {"r²SCAN+rVV10": 28.2, "r²SCAN": 28.6, "PBEsol": 30.4, "LDA": 30.4, "HSE06": 27.4}, "static_permittivity's_principal_values": {"r²SCAN+rVV10": [18.1, 30.2, 36.4], "r²SCAN": [18.0, 30.6, 37.3], "PBEsol": [19.3, 31.9, 40.0], "LDA": [19.6, 31.7, 40.0], "HSE06": [17.7, 28.9, 35.5]}, "mean_optical_permittivity": {"r²SCAN+rVV10": 4.74, "r²SCAN": 4.7, "PBEsol": 5.16, "LDA": 5.2, "HSE06": 4.39}, "Hill_bulk_and_shear_moduli_GPa": {"r²SCAN+rVV10": [188, 69]}, "gap_eV": {"r²SCAN+rVV10": 2.45, "r²SCAN": 2.46, "PBEsol": 2.19, "LDA": 2.19, "HSE06": 3.65}, "lattice_constants_A": {"r²SCAN+rVV10": [5.196, 5.002, 5.026], "r²SCAN": [5.223, 5.015, 5.04], "PBEsol": [5.191, 5.006, 5.028], "LDA": [5.128, 4.964, 4.984], "HSE06": [5.221, 5.015, 5.044]}, "share_of_Hf_and_Zr_with_eight_bonds_of_those_that_vacancies_allow": {"r²SCAN+rVV10": 0.5, "r²SCAN": 0.38, "PBEsol": 0.46, "LDA": 0.46, "HSE06": 0.35}, "what_explains_them_in_r²SCAN+rVV10": {"volume_per_cation_site_A3": 32.65, "density_g_per_cm3": 9.479, "by_element": {"Al": {"coordination": 4.5, "bond_A": 1.847, "bader_charge_e": 2.59, "mean_born_charge_e": 3.28, "shift_against_O_pm_per_MV_per_cm": 0.85}, "Hf": {"coordination": 6.4, "bond_A": 2.121, "bader_charge_e": 2.73, "mean_born_charge_e": 5.19, "shift_against_O_pm_per_MV_per_cm": 1.33}, "Mo": {"coordination": 4.9, "bond_A": 1.873, "bader_charge_e": 2.84, "mean_born_charge_e": 6.07, "shift_against_O_pm_per_MV_per_cm": 0.99}, "O": {"coordination": 2.9, "bond_A": 2.053, "bader_charge_e": -1.36, "mean_born_charge_e": -2.5}}, "anions'_mean_tetragonal_shift_along_a_b_c_A": [0.35, 0.05, 0.01], "effective_polar_frequency_per_cm": 261, "ions'_part_of_the_permittivity_33": {"linear": 30.9, "between fields of ±1 MV/cm": 31.1}}}, "monoclinic (P2₁/c)": {"mean_static_permittivity": {"r²SCAN+rVV10": 20.5, "r²SCAN": 20.9, "PBEsol": 22.5, "LDA": 21.5, "HSE06": 19.7}, "static_permittivity's_principal_values": {"r²SCAN+rVV10": [14.9, 19.6, 27.1], "r²SCAN": [15.1, 20.0, 27.5], "PBEsol": [15.7, 20.3, 31.3], "LDA": [15.2, 19.5, 29.7], "HSE06": [15.0, 19.9, 24.2]}, "mean_optical_permittivity": {"r²SCAN+rVV10": 4.66, "r²SCAN": 4.62, "PBEsol": 5.07, "LDA": 5.12, "HSE06": 4.31}, "Hill_bulk_and_shear_moduli_GPa": {"r²SCAN+rVV10": [208, 85]}, "gap_eV": {"r²SCAN+rVV10": 2.15, "r²SCAN": 2.19, "PBEsol": 1.84, "LDA": 1.8, "HSE06": 3.39}, "lattice_constants_A": {"r²SCAN+rVV10": [5.296, 5.052, 5.077], "r²SCAN": [5.316, 5.068, 5.086], "PBEsol": [5.283, 5.052, 5.092], "LDA": [5.222, 5.004, 5.058], "HSE06": [5.314, 5.074, 5.087]}, "what_explains_them_in_r²SCAN+rVV10": {"angles_deg": [90.0, 90.0, 98.6], "volume_per_cation_site_A3": 33.58, "density_g_per_cm3": 9.217, "by_element": {"Al": {"coordination": 4.9, "bond_A": 1.899, "bader_charge_e": 2.59, "mean_born_charge_e": 3.39, "shift_against_O_pm_per_MV_per_cm": 0.55}, "Hf": {"coordination": 6.5, "bond_A": 2.112, "bader_charge_e": 2.72, "mean_born_charge_e": 5.15, "shift_against_O_pm_per_MV_per_cm": 0.56}, "Mo": {"coordination": 5.2, "bond_A": 1.905, "bader_charge_e": 2.84, "mean_born_charge_e": 5.98, "shift_against_O_pm_per_MV_per_cm": 0.61}, "O": {"coordination": 3.1, "bond_A": 2.066, "bader_charge_e": -1.36, "mean_born_charge_e": -2.49}}, "largest_shear_stress_that_the_held_shape_leaves_GPa": 0.3, "effective_polar_frequency_per_cm": 316, "ions'_part_of_the_permittivity_33": {"linear": 14.9, "between fields of ±1 MV/cm": 14.9}}}}, "changes": {"from": "HfO2, stress-free", "the polar phase's mean static permittivity": {"r²SCAN+rVV10": 3.3, "r²SCAN": 4.4, "PBEsol": 3.2, "LDA": 2.8, "methods_agree_on_the_sign": "yes"}, "the polar phase's e33, in C/m²": {"r²SCAN+rVV10": -0.53, "r²SCAN": -0.88, "PBEsol": -0.53, "LDA": -0.6, "methods_agree_on_the_sign": "yes"}, "the polar phase's d33 with its plane clamped, in pm/V": {"r²SCAN+rVV10": -1.94, "r²SCAN": -3.03, "PBEsol": -2.16, "LDA": -2.17, "methods_agree_on_the_sign": "yes"}, "the tetragonal phase's mean static permittivity": {"r²SCAN+rVV10": -51.4, "r²SCAN": -93.5, "PBEsol": -55.0, "LDA": -25.8, "HSE06": -53.9, "methods_agree_on_the_sign": "yes"}, "the monoclinic phase's mean static permittivity": {"r²SCAN+rVV10": 3.2, "r²SCAN": 3.3, "PBEsol": 4.3, "LDA": 4.0, "HSE06": 2.7, "methods_agree_on_the_sign": "yes"}}, "r²SCAN+rVV10_structure_of_the_polar_phase": {"cell_A": [[10.515, 0.0, 0.0], [0.0, 9.941, 0.0], [0.0, 0.0, 10.024]], "fractional_positions": {"Al": "0.9742 0.0050 0.9968; 0.4636 0.4924 0.4867; 0.5189 0.2383 0.2317; 0.2770 0.4985 0.7307", "Hf": "0.9872 0.9936 0.5009; 0.0232 0.7588 0.7576; 0.0155 0.7622 0.2461; 0.9797 0.4856 0.0094; 0.9965 0.4935 0.4986; 0.0161 0.2506 0.7497; 0.0179 0.2510 0.2502; 0.7708 0.9929 0.7506; 0.7654 0.0018 0.2443; 0.7405 0.7538 0.0069; 0.7387 0.7671 0.4958; 0.7585 0.4883 0.2663; 0.7241 0.2556 0.0106; 0.7316 0.2659 0.5013; 0.4837 0.9867 0.9977; 0.4875 0.0074 0.4916; 0.5163 0.7559 0.2517; 0.4762 0.4822 0.0200; 0.5101 0.2603 0.7557; 0.2626 0.9930 0.7583; 0.2667 0.9958 0.2467; 0.2334 0.7505 0.0003; 0.2341 0.7537 0.4983; 0.2666 0.4856 0.2591; 0.2290 0.2587 0.9995; 0.2431 0.2629 0.5089", "Mo": "0.7824 0.4987 0.7453; 0.5088 0.7536 0.7338", "O": "0.8531 0.8423 0.8655; 0.8917 0.8548 0.6212; 0.8623 0.8610 0.3696; 0.8976 0.8670 0.1146; 0.9368 0.5838 0.8217; 0.8166 0.5926 0.5857; 0.9286 0.5948 0.3316; 0.8153 0.5894 0.0848; 0.8391 0.3672 0.8725; 0.9008 0.3664 0.6278; 0.8679 0.3556 0.3797; 0.8783 0.3501 0.1284; 0.9334 0.0874 0.8337; 0.8239 0.0994 0.5835; 0.9262 0.0944 0.3297; 0.8224 0.0922 0.0701; 0.5989 0.8575 0.8635; 0.6386 0.8932 0.6240; 0.6160 0.8986 0.3734; 0.6423 0.8908 0.1183; 0.6916 0.6245 0.8275; 0.5674 0.6567 0.5896; 0.6837 0.6650 0.3270; 0.5709 0.6501 0.0780; 0.5876 0.3707 0.9039; 0.6675 0.3835 0.6719; 0.6211 0.4227 0.4248; 0.6218 0.3823 0.1557; 0.6746 0.1409 0.8391; 0.5728 0.1641 0.5804; 0.6746 0.1706 0.3242; 0.5695 0.1453 0.0858; 0.3576 0.8554 0.8747; 0.3972 0.8562 0.6317; 0.3641 0.8647 0.3802; 0.3947 0.8547 0.1251; 0.4492 0.6163 0.8251; 0.3269 0.5973 0.5790; 0.4318 0.5971 0.3344; 0.3178 0.5892 0.0853; 0.3398 0.3881 0.8758; 0.4066 0.3766 0.6306; 0.3648 0.3686 0.3901; 0.3844 0.3386 0.1375; 0.4292 0.0940 0.8278; 0.3247 0.0928 0.5806; 0.4341 0.1063 0.3213; 0.3183 0.0850 0.0653; 0.1030 0.8950 0.8920; 0.1421 0.8910 0.6321; 0.1117 0.8933 0.3796; 0.1539 0.8712 0.1403; 0.1897 0.6439 0.8186; 0.0680 0.6607 0.5763; 0.1769 0.6507 0.3314; 0.0651 0.6522 0.0719; 0.0847 0.3668 0.8940; 0.1543 0.3972 0.6416; 0.1171 0.3882 0.3823; 0.1327 0.3903 0.1325; 0.1846 0.1595 0.8216; 0.0745 0.1585 0.5741; 0.1836 0.1583 0.3293; 0.0693 0.1373 0.0809"}}, "notes_on_the_results": {"doubts": ["The polar phase's softest strain has a modulus of 48 GPa in r²SCAN+rVV10, 30 GPa in r²SCAN, 43 GPa in PBEsol and 61 GPa in LDA, so the constants d that involve it are uncertain.", "In every method the tetragonal cell has distorted with the cell's own period, and only 35 to 50% of the Hf and Zr that could have eight bonds keep them. That can halve its permittivity."]}, "run_times": ["one phase's search with PET-MAD, and its r²SCAN+rVV10 relaxations in our DFT code, 6 runs (96 atoms): 215 to 808 s each on 8 vCPUs (AMD EPYC, Intel Xeon).", "r²SCAN+rVV10 relaxations and responses to fields and strains, for 3 phases, in our DFT code (96 atoms): 4,169 s on 16 vCPUs (AMD EPYC).", "the phases relaxed again in r²SCAN, in our DFT code, with steps from PET-MAD (96 atoms): 186 s on 8 vCPUs (AMD EPYC).", "r²SCAN relaxations and responses to fields and strains, for 3 phases, in our DFT code (96 atoms): 2,881 s on 16 vCPUs (Intel Xeon).", "the phases relaxed again in PBEsol, in our DFT code, with steps from PET-MAD (96 atoms): 151 s on 8 vCPUs (AMD EPYC).", "PBEsol relaxations and responses to fields and strains, for 3 phases, in our DFT code (96 atoms): 1,893 s on 16 vCPUs (Intel Xeon).", "the phases relaxed again in LDA, in our DFT code, with steps from PET-MAD (96 atoms): 585 s on 8 vCPUs (Intel Xeon).", "LDA relaxations and responses to fields and strains, for 3 phases, in our DFT code (96 atoms): 4,109 s on 16 vCPUs (Intel Xeon).", "HSE06 relaxations and responses to fields and strains, for 3 phases, in our DFT code (96 atoms): 564 s on one H100."]}